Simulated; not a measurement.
{"formula": "Li7N2Br", "space_group": "Cmmm", "property": "spin–orbit splittings at the band edges", "method": {"name": "r²SCAN with spin–orbit coupling", "program": "dft", "known_error": "In our tests on 11 semiconductors with no atom heavier than tellurium, r²SCAN's split-off energies were typically 5% under the measured ones (in Carrier and Wei, arXiv:cond-mat/0403409), while its gaps are usually too narrow, and its spin splittings have had only one test against measurement (Sakano et al., arXiv:1205.3005)."}, "notes": ["The bands, and so the gap, were made self-consistent with spin–orbit coupling, with no atom moved.", "The crystal has an inversion, which with time reversal keeps every level twofold, so no band's spins are split.", "Coordinates of k are in the reciprocal axes of the conventional cell.", "The remaining notes are on the crystal's structure and ground state.", "The gap in r²SCAN is typically 20 to 30% too narrow, by our tests."], "values": {"r²SCAN_gap_without_the_coupling_eV": 2.13, "r²SCAN_gap_with_the_coupling_eV": 2.13, "valence_top_at": "zone-boundary point k = (0, 1, 0.5)", "conduction_bottom_at": "Γ", "valence_spin_splitting_meV": 0, "valence_spin_splitting_coefficient_α_eV_Å": 0, "conduction_spin_splitting_meV": 0, "conduction_spin_splitting_coefficient_α_eV_Å": 0}, "structure": {"cell": {"a": 6.413, "b": 10.597, "c": 3.849}, "sites": [["Li", "2a", 0, 0, 0], ["Li", "4j", 0, 0.1876, 0.5], ["Li", "8p", 0.1911, 0.3423, 0], ["N", "4i", 0, 0.1863, 0], ["Br", "2c", 0.5, 0, 0.5]], "relaxed_in": "r²SCAN", "starting_structure": "a calculated one from the Alexandria database"}, "ground_state": {"method": "r²SCAN", "program": "dft", "energy_above_hull_meV_per_atom": 4, "magnetic_order": "none"}, "notes_on_the_results": {"notes": ["Without the coupling, neither edge is a threefold level that lies clear of the other bands, so no split-off energy is given."]}, "run_times": {"this_property": ["r²SCAN+SOC single point with band energies (10 atoms, 72 k-points, with a search for the band edges over many further k-points): 6 s on 16 vCPUs (AMD EPYC)."]}}